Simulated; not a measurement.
{"formula": "BaCaCuO3", "space_group": "C2/m", "property": "electronic permittivity and Born charges", "method": {"name": "HSE06 perturbation theory, with the ions held, on the structure from r²SCAN, in its magnetic order and averaged over that order's domains", "program": "dft", "known_error": "In our tests of HSE06 on 15 magnetic insulators, beside four in which it gave no value or didn't finish, the electronic permittivity was typically 6% from the measured one, and no crystal's mean error was much over 10%, except in two compounds of Eu, whose values were 20 and 51% too high."}, "notes": ["The indices and the reflectance, at normal incidence, hold well below the gap and above the vibrations, and the polarisability is by Clausius and Mossotti's relation. A single permittivity is a mean over directions, and the single index and the reflectance follow from the mean electronic permittivity. The principal indices are listed lowest first, and the birefringence is their spread.", "Tensors have x along a and y in the plane of a and b, and a Born tensor is that of the atom at its site's listed position, with a row for each direction of the field. An element's sites are numbered in the structure's order.", "The structure's stability wasn't tested in HSE06.", "The remaining notes are on the crystal's structure and ground state.", "r²SCAN can choose the wrong magnetic order, or give one to a crystal that really has none."], "caution": "Some of these results are doubtful; see the notes after them.", "values": {"electronic_permittivity": 4.42, "refractive_index": 2.1, "principal_refractive_indices": [1.94, 2.109, 2.249], "birefringence": 0.309, "reflectance_below_the_gap": 0.126, "electronic_polarisability_Å3_per_formula_unit": 11.1, "electronic_permittivity_tensor": [[4.4, 0, 0.18], [0, 5.06, 0], [0.18, 0, 3.81]], "born_charges_e": [{"site": "Ba", "mean": 2.71, "tensor": [[2.8, 0, -0.07], [0, 2.39, 0], [-0.05, 0, 2.94]]}, {"site": "Ca", "mean": 2.43, "tensor": [[2.47, 0, 0.02], [0, 2.29, 0], [0.01, 0, 2.52]]}, {"site": "Cu", "mean": 1.65, "tensor": [[1.94, 0, 0.46], [0, 2.59, 0], [0.45, 0, 0.42]]}, {"site": "O1", "mean": -2.19, "tensor": [[-1.68, 0, 0.06], [0, -3.1, 0], [0.06, 0, -1.78]]}, {"site": "O2", "mean": -2.29, "tensor": [[-2.68, 0, -0.09], [0, -2.15, 0], [-0.13, 0, -2.03]]}, {"site": "O3", "mean": -2.31, "tensor": [[-2.84, 0, -0.37], [0, -2.03, 0], [-0.33, 0, -2.08]]}]}, "structure": {"cell": {"a": 12.998, "b": 3.91, "c": 7.148, "beta": 105.47}, "sites": [["Ba", "4i", 0.1447, 0, 0.0771], ["Ca", "4i", 0.1484, 0, 0.5685], ["Cu", "4i", 0.498, 0, 0.7137], ["O", "4i", 0.001, 0, 0.2859], ["O", "4i", 0.3418, 0, 0.6483], ["O", "4i", 0.3481, 0, 0.2024]], "relaxed_in": "r²SCAN", "starting_structure": "a calculated one from the Alexandria database"}, "ground_state": {"method": "r²SCAN", "program": "dft", "energy_above_hull_meV_per_atom": 39, "magnetic_order": "antiferromagnetic"}, "notes_on_the_results": {"notes": ["Where the gap without exact exchange is narrow or closed, as it is here, HSE06's electronic permittivity can be far off.", "The remaining notes are on the crystal's structure and ground state.", "Without a U, the gap in r²SCAN of a compound with moments on an open d shell can be several times too narrow."]}, "run_times": {"this_property": ["HSE06 single point (24 atoms, 24 k-points, spin-polarised): 51 s on 16 vCPUs (Intel Xeon).", "HSE06 DFPT permittivity and Born charges with their ground state (24 atoms, 24 k-points, further k-points of its own for the field's response, spin-polarised): 14 min on 32 vCPUs (Intel Xeon).", "Together these used 7.9 vCPU-hours."]}}